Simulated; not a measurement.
{"formula": "Mg2HfO4", "space_group": "C2/m", "property": "dielectric response", "method": {"name": "r²SCAN perturbation theory, at 0 K", "program": "dft", "known_error": "In our tests against measurements, in r²SCAN, electronic permittivities under 5, in transition metals' compounds, were typically 10% off (4 crystals), and static ones under 20 were 4% off (85, mostly measured at room temperature)."}, "notes": ["The indices and the reflectance, at normal incidence, hold well below the gap and above the vibrations, and the polarisability is by Clausius and Mossotti's relation. A single permittivity is a mean over directions, and the single index and the reflectance follow from the mean electronic permittivity. The principal indices are listed lowest first, and the birefringence is their spread.", "Tensors have x along a and y in the plane of a and b, and a Born tensor is that of the atom at its site's listed position, with a row for each direction of the field. An element's sites are numbered in the structure's order.", "The listed frequencies are harmonic, at Γ and transverse, with each degenerate set given once. Stability away from Γ wasn't calculated.", "The values leave out spin–orbit coupling.", "The remaining notes are on the crystal's structure and ground state.", "The gap in r²SCAN is typically 20 to 30% too narrow, by our tests."], "values": {"static_permittivity": 13.1, "electronic_permittivity": 3.2, "ionic_permittivity": 9.89, "refractive_index": 1.79, "principal_refractive_indices": [1.684, 1.813, 1.866], "birefringence": 0.182, "reflectance_below_the_gap": 0.08, "electronic_polarisability_Å3_per_formula_unit": 9.02, "static_permittivity_tensor": [[7.83, 0, 3.86], [0, 19.1, 0], [3.86, 0, 12.3]], "electronic_permittivity_tensor": [[2.9, 0, 0.15], [0, 3.48, 0], [0.15, 0, 3.23]], "born_charges_e": [{"site": "Mg", "mean": 1.98, "tensor": [[2.08, 0, 0.08], [0, 1.76, 0], [0.12, 0, 2.09]]}, {"site": "Hf", "mean": 4.76, "tensor": [[3.4, 0, 0.75], [0, 6.11, 0], [0.7, 0, 4.75]]}, {"site": "O1", "mean": -2.09, "tensor": [[-2.13, 0, -0.91], [0, -1.75, 0], [-0.9, 0, -2.41]]}, {"site": "O2", "mean": -2.26, "tensor": [[-1.65, 0, 0.45], [0, -3.06, 0], [0.44, 0, -2.06]]}], "infrared_active_frequencies_cm-1": [141, 204, 265, 325, 338, 462, 508, 525, 554], "permittivity_that_each_adds": [2.85, 1.76, 0.74, 0.64, 2.06, 0.19, 0.79, 0.29, 0.57], "other_optical_frequencies_cm-1": [156, 280, 335, 391, 429, 479, 552, 648, 735], "highest_polar_longitudinal_frequency_cm-1": 744}, "structure": {"cell": {"a": 10.979, "b": 3.302, "c": 5.133, "beta": 106.39}, "sites": [["Mg", "4i", 0.3538, 0, 0.4777], ["Hf", "2a", 0, 0, 0], ["O", "4i", 0.1628, 0, 0.3217], ["O", "4i", 0.4478, 0, 0.2057]], "relaxed_in": "r²SCAN", "starting_structure": "a calculated one from the Alexandria database"}, "ground_state": {"method": "r²SCAN", "program": "dft", "energy_above_hull_meV_per_atom": 90, "magnetic_order": "none"}, "notes_on_the_results": {"notes": ["Of the 9.89 that the ions add to the mean permittivity, 2.85 comes from the vibration at 141 cm⁻¹ (kinetic energy 37% Hf, 34% Mg and 29% O), 2.06 from that at 338 cm⁻¹ (83% O and 15% Mg) and 1.76 from that at 204 cm⁻¹ (52% Mg, 32% O and 16% Hf). The polar vibrations' mean frequency, weighted by what each adds and taken over inverse squares, is 208 cm⁻¹.", "The lowest optical vibration's kinetic energy is 37% Hf, 34% Mg and 29% O, and the highest one's 98% O.", "The structure's symmetry forbids piezoelectricity."]}, "run_times": {"this_property": ["r²SCAN DFPT Γ-point phonons, permittivity and Born charges with their ground state (7 atoms, 120 k-points, further k-points of its own for the field's response): 14 s on 16 vCPUs (AMD EPYC)."]}}